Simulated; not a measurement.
{"step": "Al(C2H5)F2* → AlF2* + C2H5*", "face": "NiAl(100)", "about": "Part of a network of reactions for the thermal atomic layer deposition of NiAl on itself. The slab was cut from the crystal at rev-vdW-DF2's lattice (a = 2.881 Å), and is 8.6 Å thick, with its lowest 57% of atoms held and Al outermost. In rev-vdW-DF2 its surface energy is 26% above that of the lowest face that was tried, (110), at chemical potentials midway between those of the film's equilibria with its two neighbouring solids. In rev-vdW-DF2's tests of this slab with Cl, CO and an adatom, a finer k-mesh than the energies' moved an energy of adsorption by up to 0.02 eV (1.4%), a wider cell (where the site was the same) by 0.007 eV (0.4%), and more held layers by 0.03 eV (1.9%), where the percentages are of those energies' mean size.", "method": "Plane-wave PAW DFT in our DFT code. rev-vdW-DF2 made the structures and vibrations, from starts that learned potentials proposed, and r²SCAN+rVV10, optB88-vdW and RPBE are single points on those structures. optB88-vdW is close kin to rev-vdW-DF2, so their agreement shows little, and RPBE has no dispersion, so it binds large fragments too weakly. A star marks what is adsorbed. Each fragment is alone in its cell on a clean face, where a film that grows is crowded and rough. Energies are electronic, with no zero-point energy unless they say so. The slab is Al48Ni36, with its lowest 48 atoms held, in a cell of 1.00 nm² by 25 Å, with a dipole correction. Its k-mesh is 2×2 shifted for structures and 3×3 shifted for energies, which are extrapolated from a Gaussian smearing of 0.2 eV. Each energy had a search for lower electronic states. rev-vdW-DF2's also tested for a magnet, and the other methods have spin only where it found one. Wavenumbers are with the slab held still, so by the reduced mass the stretch of a bond to one of its atoms is too low, by up to about half where that atom is much the lighter. Reactants and products are each at their lowest found, and apart, from runs that aren't among those timed here. Free molecules and solids were relaxed in rev-vdW-DF2 too, in cells and meshes of their own, and each method has one cutoff for them and the slab. Atoms count as bonded within 1.22 times the sum of their covalent radii plus 0.1 Å, and hollows of different stacking aren't told apart.", "search": "The learned potential PET-MAD began 18 scans and 40 guesses with the bonds half made, and refined the lowest, which it also tried at 24 other places. Another learned potential climbed from 32 copies of the lowest tops. DFT tried 3 of the lowest paths, and a lower one may exist. Moves between sites and conformers are taken to be faster than the step. One calculator jumped between all these structures, which is the likely cause of any warning on its trajectory's energy.", "known_errors": ["Against 15 barriers of small molecules on Ru, Rh, Ir and NiAl, derived from measurements (three are those of functionals that match molecular beams, one of them RPBE), the mean absolute error was 0.41 eV (46% of the mean size) in rev-vdW-DF2, 0.50 (55%) in r²SCAN+rVV10, 0.35 (39%) in optB88-vdW and 0.16 (18%) in RPBE. On average rev-vdW-DF2 put the 7 from the gas 0.56 eV (77%) too low, the 5 splittings on the surface 0.29 eV (31%) too low and the 3 recombinations 0.28 eV (22%) too high. In rev-vdW-DF2, 29 differences between them of over 0.2 eV (0.87 on average) were 58% off, and 86% had the right sign. So rev-vdW-DF2 missed our pass mark (0.2 eV and 25%, with differences under 50% off and 85% right in sign). RPBE met it. Trends between faces are barely tested. No measured case had a halogen, a precursor or a large ligand, or was on Mo or a silicide.", "In all 26 whole reactions that were checked against tabulated enthalpies (of metal halides, carbonyls and RuO₄), all four methods put the way from the gaseous precursor to the film too far uphill, by a mean 1.6 to 1.9 eV a molecule (47% to 57% of the mean size). Their spread doesn't show this error, and how it's shared among the steps is unknown.", "A random 162 steps were searched again on PET-MAD alone, about three times as hard and from another seed. In rev-vdW-DF2 its top was over 0.1 eV lower (about 14% of a typical barrier) in 24, and that much higher in 11. Only 10 of the lower ones were converged saddles that lead to the products, and those were at most 0.5 eV lower.", "As a test of the program alone, VASP made r²SCAN+rVV10 single points on the same structures for 1099 steps of smaller fragments without spin. Its barriers differed from our DFT code's by a mean 0.004 eV (0.6% of their mean size), and by at most 0.03."], "outcome": "The top is a saddle that was converged on DFT's forces, with a negative curvature along its mode. DFT relaxations from its two sides gave the structures before and after it. Those could stop at 0.05 eV/Å, so either may be a shelf and no true minimum.", "top_above_the_reactants_eV": {"rev-vdW-DF2": 0.5, "r²SCAN+rVV10": 0.57, "optB88-vdW": 0.56, "RPBE": 0.68, "range": "0.18 eV, 31% of their mean size (0.07 eV without RPBE)"}, "top_above_the_free_molecule_eV": {"rev-vdW-DF2": -2.06, "r²SCAN+rVV10": -2.36, "optB88-vdW": -2.09, "RPBE": -1.15, "range": "1.21 eV, 63% of their mean size (0.30 eV without RPBE)", "signs": "agree"}, "reaction_energy_eV": {"rev-vdW-DF2": 0.07, "r²SCAN+rVV10": 0.18, "optB88-vdW": 0.08, "RPBE": 0.09, "range": "0.11 eV, 105% of their mean size (0.11 eV without RPBE)", "signs": "agree"}, "rates": {"about": "By transition-state theory, at kT/h over the highest in free energy of the top and the two sides, with no tunnelling, diffusion or count of equivalent paths. Where two fragments meet, a constant is per site, and is to be multiplied by both coverages. The adsorbate's atoms vibrate harmonically on a rigid slab, with imaginary modes and those under 50 cm⁻¹ raised to that, which understates the entropy of what is loosely bound.", "°C": [200, 300, 400], "forward": {"rev-vdW-DF2_zero_point_change_to_the_top_eV": -0.03, "rev-vdW-DF2_prefactor_over_the_top_at_300_°C_per_s": "1.8e+12", "log10_rate_constant_per_s": {"rev-vdW-DF2": [7.2, 8.1, 8.8], "r²SCAN+rVV10": [6.5, 7.5, 8.2], "optB88-vdW": [6.7, 7.7, 8.4], "RPBE": [5.3, 6.6, 7.4], "range": [1.9, 1.5, 1.4], "range_without_RPBE": [0.7, 0.6, 0.6]}}, "backward": {"rev-vdW-DF2_zero_point_change_to_the_top_eV": 0.0, "rev-vdW-DF2_prefactor_over_the_top_at_300_°C_per_s": "6.5e+11", "log10_rate_constant_per_s": {"rev-vdW-DF2": [7.2, 8.0, 8.6], "r²SCAN+rVV10": [7.7, 8.4, 8.9], "optB88-vdW": [6.8, 7.7, 8.3], "RPBE": [5.6, 6.6, 7.4], "range": [2.1, 1.8, 1.5], "range_without_RPBE": [0.9, 0.7, 0.6]}}, "from_the_gas": {"about": "Of an ideal gas that is trapped at every collision, and then either leaves or takes this step, on 15 sites a nm².", "collisions_per_site_and_s_at_10_Pa": [8300.0, 7600.0, 7000.0], "log10_chance_per_collision": {"rev-vdW-DF2": [0.0, 0.0, 0.0], "r²SCAN+rVV10": [0.0, 0.0, 0.0], "optB88-vdW": [0.0, 0.0, 0.0], "RPBE": [0.0, 0.0, 0.0], "range": [0.0, 0.0, 0.0], "range_without_RPBE": [0.0, 0.0, 0.0]}}}, "in_rev-vdW-DF2": {"apart": {"Al(C2H5)F2*": "Al to 4 Al; F to 1 Al (×2)", "AlF2*": "Al to 4 Al; F to 1 Al", "C2H5*": "C to 1 Al"}, "along_the_path": {"before": {"eV_against_the_top_on_the_structures_mesh": 0.0, "parting_Al1–C2_Å": 2.26, "bonded": "Al to 4 Al; C to 1 Al; F to 1 Al"}, "top": {"eV_against_the_top_on_the_structures_mesh": 0.0, "parting_Al1–C2_Å": 2.43, "bonded": "Al to 4 Al; C to 1 Al; F to 1 Al"}, "after": {"eV_against_the_top_on_the_structures_mesh": -0.06, "parting_Al1–C2_Å": 3.19, "bonded": "Al to 3 Al; C to 1 Al; F to 1 Al"}}, "at_the_top": {"bonds_to_the_slab_Å": {"Al1–Al(s)": [2.67, 2.77, 2.91, 3.04], "C2–Al(s)": [2.11], "F10–Al(s)": [1.83]}, "own_bonds_Å": {"Al1–C2": 2.43, "C2–C5": 1.53, "Al1–F9": 1.67, "Al1–F10": 1.89}, "bader_charge_e": -1.31, "bader_charges_e": {"Al1": 1.33, "C2": -0.78, "C5": 0.02, "F9": -0.88, "F10": -0.97}, "work_function_eV": {"clean": 4.22, "with_it": 4.65}, "largest_move_of_a_slab_atom_Å": 0.16, "wavenumbers_cm-1": "34i 71 88 97 108 140 159 193 193 242 258 380 383 410 529 780 866 950 987 1160 1190 1359 1392 1408 1429 2825 2859 2907 2950 2987", "structure_Å": "Al1 0.00 0.00 2.01; C2 -2.41 -0.28 2.24; H3 -3.36 0.29 2.16; H4 -1.88 0.38 2.96; C5 -2.67 -1.63 2.92; H6 -1.79 -2.29 2.89; H7 -2.96 -1.50 3.97; H8 -3.50 -2.17 2.43; F9 0.32 -0.13 3.65; F10 -0.45 1.82 1.80; Al(s) -2.22 -0.27 0.15; Al(s) 0.23 -1.80 0.06; Al(s) 1.83 0.53 0.01; Al(s) -0.62 2.20 0.01"}}, "notes": ["No barrier was sought between the gas and its adsorbed state."], "run_times": ["a search for a fragment's poses with the learned potential PET-MAD (94 atoms): 869 s on 16 vCPUs (Intel Xeon).", "a search for a step's saddles with the learned potential PET-MAD (94 atoms): 1,169 s on 16 vCPUs (Intel Xeon).", "rev-vdW-DF2 search for a saddle and its ends in our DFT code, with the learned potential PET-MAD choosing the steps, 2 runs (94 atoms): 131 to 2,355 s each on 16 vCPUs (Intel Xeon).", "rev-vdW-DF2 relaxation of a slab in our DFT code (84 atoms): 53 s on 16 vCPUs (Intel Xeon).", "rev-vdW-DF2 single point on a slab in our DFT code, with a search for lower electronic states, 3 runs (84 to 94 atoms): 25 to 516 s each on 16 vCPUs (AMD EPYC, Intel Xeon).", "r²SCAN+rVV10 single point on a slab in our DFT code, with a search for lower electronic states, 2 runs (84 to 94 atoms): 110 to 214 s each on 16 vCPUs (AMD EPYC, Intel Xeon).", "optB88-vdW single point on a slab in our DFT code, with a search for lower electronic states, 2 runs (84 to 94 atoms): 37 to 38 s each on 16 vCPUs (AMD EPYC).", "RPBE single point on a slab in our DFT code, with a search for lower electronic states, 2 runs (84 to 94 atoms): 35 to 58 s each on 16 vCPUs (AMD EPYC, Intel Xeon).", "searches for saddles and their ends with a learned potential, and not DFT (94 atoms): 15 s on one shared H100.", "rev-vdW-DF2 force constants of an adsorbate by finite differences in our DFT code, 2 runs (94 atoms): 346 to 359 s each on 16 vCPUs (AMD EPYC)."]}